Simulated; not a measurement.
{"material": "monolayer ZrSe₂ on Au(111)", "family": "contacts to monolayer semiconductors", "design": {"channel": "ZrSe2", "contact": "Au", "face": null}, "system": "monolayer ZrSe₂ on Au(111)", "channel": "ZrSe₂", "contact": "Au", "contact_structure": "fcc", "contact_face": "(111)", "method": "One unstrained sheet on a slab of the contact, relaxed in r²SCAN+rVV10 by our DFT code, with 0.1 eV of Gaussian smearing, from a structure that the learned potential PET-MAD had chosen and relaxed. The free sheet's HSE06 band edges, with spin–orbit shifts from r²SCAN in VASP, are placed by the electrostatic potential at the sheet's innermost atoms. The values are the cells' weighted mean.", "check_against_measurements": {"summary": "Against published spectra of 18 monolayers on clean conductors (such as those of Bruix et al.), hole barriers were 0.20 eV off (root mean square, and 0.64 at worst), and the change from one channel to another 0.13 eV off, while three monolayer transistors' electron barriers (Xing et al. and Liu et al.) were 0.16 to 0.63 eV under the calculated ones. The change from one contact to another is much less sure: in those spectra it was 0.23 eV off, no better than predicting no change (0.20), and in devices, mostly of thicker flakes that were calculated as one sheet, it was 0.34 eV off against 0.42, a gain that rests on one laboratory's series, with only 5 of 14 large calculated changes measured at half their size or more. One more measured contact gave no result, as its relaxation didn't settle. A later comparison, with one spectrum each of MoSSe, WSSe, PtTe₂, phosphorene, arsenene and PbI₂ (such as that of Sakano et al.), was worse: their hole barriers were 0.38 eV off (0.73 for phosphorene), and a change of channel 0.41 eV, against 0.73 for predicting none. Beyond those, only the dichalcogenides of Mo and W, PtSe₂, InSe and GaSe were compared. The other properties, the metallic compounds and most of the other contacts weren't.", "properties": {"electron barrier": {"bar": "missed, with an error of 0.23 eV in a change of contact in spectra, against 0.20 for predicting no change, though it met the bar in devices and, over all the spectra, for a change of channel", "least_change_taken_as_resolved": "0.45 eV"}, "hole barrier": {"bar": "missed, with an error of 0.23 eV in a change of contact in spectra, against 0.20 for predicting no change, though it met the bar in devices and, over all the spectra, for a change of channel", "least_change_taken_as_resolved": "0.45 eV"}}, "failed": {"a barrier's change between two contacts, against spectra": "an error in a change of 0.23 eV, against a bar of 0.40 and 0.20 for predicting no change, though it beat that against devices"}}, "limits": "This is an ideal, clean and static contact to an undoped sheet, unlike a metal that is evaporated straight onto one. The free sheet's edges are moved rigidly, which leaves out the contact's screening of the gap and the mixing of their states. Barriers read from transistors can be far lower. Only pure Fe, Co and Ni have spin, and no charge density wave is looked for, though a contact's free top layer can relax into one. The sheet can shift one thin slab's work function by up to about 0.3 eV.", "caution": "Some of these results are doubtful; see the notes after them.", "definitions": "The electron barrier is the sheet's conduction edge less the Fermi level, and the hole barrier the Fermi level less its valence edge. The spacing is between the two facing planes of atoms. The work of separation parts the two without letting either relax.", "free_sheet": {"structure": "1T", "lattice_A": [3.792, 3.792], "ionisation_energy_eV": 6.015, "electron_affinity_eV": 4.972}, "values": {"electron_barrier_eV": 0.255, "hole_barrier_eV": 0.787, "work_function_of_slab_underside_eV": 5.266, "vacuum_level_change_on_adding_sheet_eV": -0.177, "rigid_work_of_separation_J_per_m2": 0.643, "spacing_between_outer_planes_A": 2.752}, "cells": [{"contact_thickness": "4 planes", "contact_strains": [-0.0009, -0.0009], "area_A2": 87.18, "weight": 0.5, "values": {"electron_barrier_eV": 0.235, "hole_barrier_eV": 0.807, "work_function_of_slab_underside_eV": 5.278, "vacuum_level_change_on_adding_sheet_eV": -0.196, "rigid_work_of_separation_J_per_m2": 0.636, "spacing_between_outer_planes_A": 2.779}, "largest_force_eV_per_A": 0.013, "structure_from_learned_potential": {"cell_A": [[-1.896, 9.853, 0.0], [-7.585, -6.568, 0.0], [0.0, 0.0, 27.321]], "symbols": ["Zr", "Se", "Se", "Zr", "Se", "Se", "Zr", "Se", "Se", "Zr", "Se", "Se", "Zr", "Se", "Se", "Zr", "Se", "Se", "Zr", "Se", "Se", "Au", "Au", "Au", "Au", "Au", "Au", "Au", "Au", "Au", "Au", "Au", "Au", "Au", "Au", "Au", "Au", "Au", "Au", "Au", "Au", "Au", "Au", "Au", "Au", "Au", "Au", "Au", "Au", "Au", "Au", "Au", "Au", "Au", "Au", "Au", "Au", "Au", "Au", "Au", "Au", "Au", "Au", "Au", "Au", "Au", "Au", "Au", "Au"], "positions_A": [[-7.563, 4.932, 18.77], [-7.58, 7.125, 20.321], [-5.677, 6.062, 17.16], [-9.47, 8.214, 18.756], [-9.471, 10.416, 20.289], [-7.564, 9.289, 17.159], [-5.678, 8.223, 18.798], [-5.664, 10.433, 20.301], [-3.813, 9.308, 17.142], [-7.573, 11.502, 18.744], [-7.555, 13.692, 20.296], [-5.682, 12.597, 17.132], [-1.885, 8.222, 18.732], [-1.89, 10.41, 20.285], [0.025, 9.325, 17.146], [-3.778, 11.506, 18.718], [-3.782, 13.689, 20.286], [-1.842, 12.601, 17.141], [-5.671, 14.789, 18.731], [-5.656, 16.973, 20.3], [-3.773, 15.884, 17.135], [0.005, 0.01, 14.274], [-0.949, 4.952, 14.293], [-1.892, 2.204, 14.277], [-2.814, -0.552, 14.334], [-3.802, -3.289, 14.354], [-2.839, 7.109, 14.293], [-3.802, 4.379, 14.281], [-4.717, 1.65, 14.295], [-5.666, -1.074, 14.356], [-6.655, -3.804, 14.337], [-6.65, 3.836, 14.297], [-7.569, 1.109, 14.281], [-7.901, 2.737, 11.886], [-6.953, -2.19, 11.886], [-0.316, 1.642, 11.886], [-1.264, -1.095, 11.886], [-4.108, 6.021, 11.886], [-1.264, 6.568, 11.886], [-2.212, 3.832, 11.886], [-3.16, 1.095, 11.886], [-4.108, -1.642, 11.886], [-5.056, -4.379, 11.886], [-5.056, 3.284, 11.886], [-6.004, 0.547, 11.886], [-6.32, 2.19, 9.465], [-5.372, -2.737, 9.465], [-8.217, 4.379, 9.465], [-9.165, 1.642, 9.465], [-2.528, 5.474, 9.465], [-7.269, -0.547, 9.465], [-8.217, -3.284, 9.465], [-1.58, 0.547, 9.465], [-4.424, 7.663, 9.465], [-5.372, 4.926, 9.465], [-3.476, 2.737, 9.465], [-4.424, 0.0, 9.465], [-4.74, 1.642, 7.0], [-5.688, 6.568, 7.0], [-6.636, 3.832, 7.0], [-7.585, 1.095, 7.0], [-0.948, 4.926, 7.0], [-5.688, -1.095, 7.0], [-6.636, -3.832, 7.0], [-1.896, 9.853, 7.0], [-2.844, 7.116, 7.0], [-3.792, 4.379, 7.0], [-1.896, 2.19, 7.0], [-2.844, -0.547, 7.0]]}, "structure_after_dft": {"cell_A": [[-1.896, 9.853, 0.0], [-7.585, -6.568, 0.0], [0.0, 0.0, 27.321]], "symbols": ["Zr", "Se", "Se", "Zr", "Se", "Se", "Zr", "Se", "Se", "Zr", "Se", "Se", "Zr", "Se", "Se", "Zr", "Se", "Se", "Zr", "Se", "Se", "Au", "Au", "Au", "Au", "Au", "Au", "Au", "Au", "Au", "Au", "Au", "Au", "Au", "Au", "Au", "Au", "Au", "Au", "Au", "Au", "Au", "Au", "Au", "Au", "Au", "Au", "Au", "Au", "Au", "Au", "Au", "Au", "Au", "Au", "Au", "Au", "Au", "Au", "Au", "Au", "Au", "Au", "Au", "Au", "Au", "Au", "Au", "Au"], "positions_A": [[-7.561, 4.936, 18.659], [-7.578, 7.122, 20.217], [-5.675, 6.061, 17.057], [-9.466, 8.217, 18.651], [-9.472, 10.418, 20.185], [-7.565, 9.287, 17.057], [-5.674, 8.224, 18.686], [-5.665, 10.431, 20.2], [-3.811, 9.315, 17.043], [-7.568, 11.501, 18.636], [-7.558, 13.688, 20.194], [-5.68, 12.598, 17.034], [-1.882, 8.224, 18.622], [-1.887, 10.407, 20.181], [0.029, 9.324, 17.042], [-3.775, 11.509, 18.617], [-3.782, 13.689, 20.187], [-1.847, 12.602, 17.044], [-5.672, 14.79, 18.628], [-5.654, 16.974, 20.196], [-3.776, 15.88, 17.037], [0.006, 0.004, 14.229], [-0.952, 4.94, 14.259], [-1.894, 2.196, 14.241], [-2.82, -0.55, 14.294], [-3.797, -3.298, 14.312], [-2.841, 7.108, 14.251], [-3.794, 4.374, 14.25], [-4.725, 1.647, 14.258], [-5.677, -1.077, 14.311], [-6.654, -3.818, 14.295], [-6.642, 3.827, 14.255], [-7.578, 1.101, 14.236], [-7.901, 2.737, 11.884], [-6.953, -2.19, 11.884], [-0.316, 1.642, 11.884], [-1.264, -1.095, 11.884], [-4.108, 6.021, 11.884], [-1.264, 6.568, 11.884], [-2.212, 3.832, 11.884], [-3.16, 1.095, 11.884], [-4.108, -1.642, 11.884], [-5.056, -4.379, 11.884], [-5.056, 3.284, 11.884], [-6.004, 0.547, 11.884], [-6.32, 2.19, 9.532], [-5.372, -2.737, 9.532], [-8.217, 4.379, 9.532], [-9.165, 1.642, 9.532], [-2.528, 5.474, 9.532], [-7.269, -0.547, 9.532], [-8.217, -3.284, 9.532], [-1.58, 0.547, 9.532], [-4.424, 7.663, 9.532], [-5.372, 4.926, 9.532], [-3.476, 2.737, 9.532], [-4.424, 0.0, 9.532], [-4.74, 1.642, 7.138], [-5.688, 6.568, 7.138], [-6.636, 3.832, 7.138], [-7.585, 1.095, 7.138], [-0.948, 4.926, 7.138], [-5.688, -1.095, 7.138], [-6.636, -3.832, 7.138], [-1.896, 9.853, 7.138], [-2.844, 7.116, 7.138], [-3.792, 4.379, 7.138], [-1.896, 2.19, 7.138], [-2.844, -0.547, 7.138]]}}, {"contact_thickness": "5 planes", "contact_strains": [-0.0009, -0.0009], "area_A2": 87.18, "weight": 0.5, "values": {"electron_barrier_eV": 0.276, "hole_barrier_eV": 0.767, "work_function_of_slab_underside_eV": 5.253, "vacuum_level_change_on_adding_sheet_eV": -0.158, "rigid_work_of_separation_J_per_m2": 0.649, "spacing_between_outer_planes_A": 2.724}, "largest_force_eV_per_A": 0.013, "structure_from_learned_potential": {"cell_A": [[-1.896, 9.853, 0.0], [-7.585, -6.568, 0.0], [0.0, 0.0, 29.752]], "symbols": ["Zr", "Se", "Se", "Zr", "Se", "Se", "Zr", "Se", "Se", "Zr", "Se", "Se", "Zr", "Se", "Se", "Zr", "Se", "Se", "Zr", "Se", "Se", "Au", "Au", "Au", "Au", "Au", "Au", "Au", "Au", "Au", "Au", "Au", "Au", "Au", "Au", "Au", "Au", "Au", "Au", "Au", "Au", "Au", "Au", "Au", "Au", "Au", "Au", "Au", "Au", "Au", "Au", "Au", "Au", "Au", "Au", "Au", "Au", "Au", "Au", "Au", "Au", "Au", "Au", "Au", "Au", "Au", "Au", "Au", "Au", "Au", "Au", "Au", "Au", "Au", "Au", "Au", "Au", "Au", "Au", "Au", "Au"], "positions_A": [[-7.562, 4.93, 21.2], [-7.583, 7.122, 22.752], [-5.679, 6.063, 19.59], [-9.472, 8.213, 21.183], [-9.473, 10.416, 22.715], [-7.562, 9.286, 19.589], [-5.678, 8.221, 21.233], [-5.663, 10.436, 22.728], [-3.818, 9.304, 19.568], [-7.574, 11.5, 21.17], [-7.553, 13.689, 22.723], [-5.684, 12.595, 19.556], [-1.885, 8.221, 21.154], [-1.893, 10.407, 22.709], [0.026, 9.326, 19.572], [-3.778, 11.505, 21.138], [-3.784, 13.685, 22.709], [-1.84, 12.6, 19.568], [-5.671, 14.787, 21.155], [-5.652, 16.97, 22.727], [-3.772, 15.881, 19.559], [0.006, 0.009, 16.698], [-0.948, 4.952, 16.717], [-1.892, 2.203, 16.701], [-2.813, -0.554, 16.758], [-3.803, -3.29, 16.778], [-2.838, 7.108, 16.717], [-3.803, 4.379, 16.705], [-4.716, 1.649, 16.719], [-5.664, -1.074, 16.779], [-6.655, -3.803, 16.76], [-6.651, 3.836, 16.722], [-7.567, 1.108, 16.706], [-7.901, 2.737, 14.307], [-6.953, -2.19, 14.307], [-0.316, 1.642, 14.307], [-1.264, -1.095, 14.307], [-4.108, 6.021, 14.307], [-1.264, 6.568, 14.307], [-2.212, 3.832, 14.307], [-3.16, 1.095, 14.307], [-4.108, -1.642, 14.307], [-5.056, -4.379, 14.307], [-5.056, 3.284, 14.307], [-6.004, 0.547, 14.307], [-6.32, 2.19, 11.893], [-5.372, -2.737, 11.893], [-8.217, 4.379, 11.893], [-9.165, 1.642, 11.893], [-2.528, 5.474, 11.893], [-7.269, -0.547, 11.893], [-8.217, -3.284, 11.893], [-1.58, 0.547, 11.893], [-4.424, 7.663, 11.893], [-5.372, 4.926, 11.893], [-3.476, 2.737, 11.893], [-4.424, 0.0, 11.893], [-4.74, 1.642, 9.469], [-5.688, 6.568, 9.469], [-6.636, 3.832, 9.469], [-7.585, 1.095, 9.469], [-0.948, 4.926, 9.469], [-5.688, -1.095, 9.469], [-6.636, -3.832, 9.469], [-1.896, 9.853, 9.469], [-2.844, 7.116, 9.469], [-3.792, 4.379, 9.469], [-1.896, 2.19, 9.469], [-2.844, -0.547, 9.469], [-3.16, 1.095, 7.0], [-4.108, 6.021, 7.0], [-5.056, 3.284, 7.0], [-6.004, 0.547, 7.0], [-6.953, -2.19, 7.0], [-4.108, -1.642, 7.0], [-6.953, 5.474, 7.0], [-7.901, 2.737, 7.0], [-1.264, 6.568, 7.0], [-2.212, 3.832, 7.0], [-0.316, 1.642, 7.0], [-1.264, -1.095, 7.0]]}, "structure_after_dft": {"cell_A": [[-1.896, 9.853, 0.0], [-7.585, -6.568, 0.0], [0.0, 0.0, 29.752]], "symbols": ["Zr", "Se", "Se", "Zr", "Se", "Se", "Zr", "Se", "Se", "Zr", "Se", "Se", "Zr", "Se", "Se", "Zr", "Se", "Se", "Zr", "Se", "Se", "Au", "Au", "Au", "Au", "Au", "Au", "Au", "Au", "Au", "Au", "Au", "Au", "Au", "Au", "Au", "Au", "Au", "Au", "Au", "Au", "Au", "Au", "Au", "Au", "Au", "Au", "Au", "Au", "Au", "Au", "Au", "Au", "Au", "Au", "Au", "Au", "Au", "Au", "Au", "Au", "Au", "Au", "Au", "Au", "Au", "Au", "Au", "Au", "Au", "Au", "Au", "Au", "Au", "Au", "Au", "Au", "Au", "Au", "Au", "Au"], "positions_A": [[-7.561, 4.936, 21.015], [-7.58, 7.12, 22.574], [-5.675, 6.063, 19.411], [-9.465, 8.216, 21.005], [-9.473, 10.418, 22.534], [-7.565, 9.283, 19.41], [-5.675, 8.222, 21.047], [-5.664, 10.432, 22.55], [-3.816, 9.313, 19.39], [-7.568, 11.502, 20.988], [-7.557, 13.688, 22.543], [-5.682, 12.596, 19.376], [-1.882, 8.222, 20.971], [-1.889, 10.404, 22.528], [0.032, 9.324, 19.385], [-3.776, 11.508, 20.965], [-3.783, 13.687, 22.533], [-1.842, 12.6, 19.392], [-5.671, 14.789, 20.978], [-5.65, 16.972, 22.546], [-3.775, 15.878, 19.381], [0.004, 0.002, 16.63], [-0.956, 4.938, 16.663], [-1.896, 2.194, 16.645], [-2.822, -0.55, 16.696], [-3.798, -3.3, 16.71], [-2.843, 7.108, 16.653], [-3.797, 4.372, 16.654], [-4.728, 1.645, 16.662], [-5.68, -1.081, 16.708], [-6.655, -3.822, 16.697], [-6.644, 3.823, 16.659], [-7.58, 1.098, 16.637], [-7.901, 2.737, 14.292], [-6.953, -2.19, 14.292], [-0.316, 1.642, 14.292], [-1.264, -1.095, 14.292], [-4.108, 6.021, 14.292], [-1.264, 6.568, 14.292], [-2.212, 3.832, 14.292], [-3.16, 1.095, 14.292], [-4.108, -1.642, 14.292], [-5.056, -4.379, 14.292], [-5.056, 3.284, 14.292], [-6.004, 0.547, 14.292], [-6.32, 2.19, 11.945], [-5.372, -2.737, 11.945], [-8.217, 4.379, 11.945], [-9.165, 1.642, 11.945], [-2.528, 5.474, 11.945], [-7.269, -0.547, 11.945], [-8.217, -3.284, 11.945], [-1.58, 0.547, 11.945], [-4.424, 7.663, 11.945], [-5.372, 4.926, 11.945], [-3.476, 2.737, 11.945], [-4.424, 0.0, 11.945], [-4.74, 1.642, 9.595], [-5.688, 6.568, 9.595], [-6.636, 3.832, 9.595], [-7.585, 1.095, 9.595], [-0.948, 4.926, 9.595], [-5.688, -1.095, 9.595], [-6.636, -3.832, 9.595], [-1.896, 9.853, 9.595], [-2.844, 7.116, 9.595], [-3.792, 4.379, 9.595], [-1.896, 2.19, 9.595], [-2.844, -0.547, 9.595], [-3.16, 1.095, 7.204], [-4.108, 6.021, 7.204], [-5.056, 3.284, 7.204], [-6.004, 0.547, 7.204], [-6.953, -2.19, 7.204], [-4.108, -1.642, 7.204], [-6.953, 5.474, 7.204], [-7.901, 2.737, 7.204], [-1.264, 6.568, 7.204], [-2.212, 3.832, 7.204], [-0.316, 1.642, 7.204], [-1.264, -1.095, 7.204]]}}], "notes_on_the_results": {"known_limit": "For monolayer ZrSe₂ on Au(111), the barriers depend on where in the sheet its HSE06 edges are lined up. If r²SCAN+rVV10's potential is read at the face that is away from the contact, in place of the innermost atoms, the electron barrier is about 0.15 eV lower, and the hole barrier as much higher, which is 14% of the sheet's gap. Which reading is the better is untested here, so that is an uncertainty, and not a correction. Both come from the same runs of our DFT code, and differ because the contact doesn't shift the potential evenly through the sheet.", "notes": ["in the slab's own method the sheet's conduction edge lies at +0.08 eV from the Fermi level, so with 0.1 eV of smearing electrons enter that band and hold the Fermi level there; the electron barrier uses HSE06's edge with its spin–orbit shift, which lies at +0.18 eV from that one"]}, "run_times": ["starting structure from the learned potential PET-MAD, 2 runs (69 to 81 atoms): 26 to 28 s each on 16 vCPUs (AMD EPYC).", "r²SCAN+rVV10 relaxation in our DFT code, 2 runs (69 to 81 atoms): 559 to 1,000 s each on 16 vCPUs (AMD EPYC, Intel Xeon).", "r²SCAN+rVV10 single point in our DFT code, 2 runs (69 to 81 atoms): 132 to 317 s each on 60 vCPUs (Intel Xeon).", "r²SCAN+rVV10 single points on the whole and its two parts in our DFT code, 2 runs (69 to 81 atoms): 243 to 290 s each on 16 vCPUs (AMD EPYC)."]}